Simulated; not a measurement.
{"formula": "Na4GaBr5", "space_group": "C2/m", "property": "effective masses", "method": {"name": "r²SCAN+rVV10 without spin–orbit coupling or phonons, as the bare bands' conductivity masses, averaged over each edge's carriers at 300 K", "program": "The DFT code and BoltzTraP2 26.3.1", "known_error": "In our tests against HSE06 with spin–orbit coupling, r²SCAN's mean masses were 8% off for the electrons of 12 semiconductors and 13% off for the holes of nine, which were mostly too light."}, "notes": ["A carrier's mass is the harmonic mean over directions.", "The distance to the next band is the least at one k-point, among the states within 0.1 eV of the edge.", "Coordinates of k are in the reciprocal axes of the conventional cell.", "The remaining notes are on the crystal's structure and ground state.", "The gap of a halide in r²SCAN+rVV10 is typically 25 to 35% too narrow, by our tests."], "values": {"electron_mass_mₑ": 1.0, "electron_masses_by_direction_mₑ": {"along b": 0.6, "at 16° from c": 1.3, "at 16° from the normal to the bc plane": 2.2}, "electron_density_of_states_mass_mₑ": 2.2, "effective_density_of_conduction_states_at_300_K_per_cm3": 8.1e+19, "conduction_bottom_at": "zone-boundary point k = (1, 0, −0.5)", "distance_to_the_next_conduction_band_eV": 0.26, "hole_mass_mₑ": 1.9, "hole_masses_by_direction_mₑ": {"at 8° from the normal to the ab plane": 1.5, "along b": 1.7, "at 8° from a": 3.2}, "hole_density_of_states_mass_mₑ": 2.8, "effective_density_of_valence_states_at_300_K_per_cm3": 1.2e+20, "valence_top_at": "near k = (0.02, 0.19, 0.49)", "distance_to_the_next_valence_band_eV": 1.34}, "structure": {"cell": {"a": 14.045, "b": 4.202, "c": 10.39, "beta": 119.69}, "sites": [["Na", "4i", 0.2033, 0, 0.7958], ["Na", "4i", 0.4039, 0, 0.6022], ["Ga", "2a", 0, 0, 0], ["Br", "2c", 0, 0, 0.5], ["Br", "4i", 0.2032, 0, 0.3095], ["Br", "4i", 0.3929, 0, 0.1064]], "relaxed_in": "r²SCAN+rVV10", "starting_structure": "a calculated one from the Alexandria database"}, "ground_state": {"method": "r²SCAN+rVV10", "program": "dft", "energy_above_hull_meV_per_atom": 50, "magnetic_order": "none"}, "run_times": {"this_property": ["r²SCAN+rVV10 single point with band energies, 5 runs (10 atoms, 36 k-points): from 3 s (bands at 58 k-points) to 18 s (bands at 320 k-points) on 16 vCPUs, summing to 54 s.", "r²SCAN+rVV10 single point with band energies (10 atoms, 36 k-points, bands at 1 k-point): 12 s on 4 vCPUs (Intel Xeon).", "BoltzTraP2, band interpolation and Boltzmann transport (10 atoms, 3 bands, 561 irreducible k-points): 4 s on 4 vCPUs (AMD EPYC).", "Together these used 15 vCPU-minutes."]}}